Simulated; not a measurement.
{"material": "K on diamond(110)", "family": "contacts to diamond", "design": {"semiconductor": "diamond", "face": "(110)", "contact": "K", "termination": null}, "name": "K on diamond(110)", "semiconductor": "diamond", "semiconductor_face": "(110)", "contact": "K", "contact_structure": "bcc", "contact_space_group": "Im-3m", "spin": "none, so any magnetic order is left out", "terminating_element": null, "segregated_element": null, "method": "Periodic cells of alternating semiconductor and contact, each with two interfaces and its own orientation of the contact, which takes the strain. The learned potential PET-MAD chose each cell's endings and arrangement. Our DFT code then relaxed all but the semiconductor's middle in r²SCAN (PAW, 480 eV). A barrier joins r²SCAN's Fermi level to the bulk's HSE06 band edges through the electrostatic potential in that middle, with spin–orbit coupling in the valence edge. It and the interface energy are means of the cell's two interfaces. The interface energy is against the bulk semiconductor and the strained contact, whose strain energy is the learned potential's, at the chemical potentials given, which are in the middle of any range that is left free, and against the pure element for any added atoms. That with no reservoir has each cell at the potentials that favour it least, of those that the two crystals allow. A relaxation has settled once its forces are under 0.12 eV/Å and the next step promises under 0.03 eV, or once they are under 0.35 eV/Å and two steps have gained under 0.03 eV.", "check_against_measurements": {"summary": "This method failed its comparison with measurements on such contacts. Against published hole barriers of 38 contacts on bare or terminated diamond, it was 0.62 eV off (root mean square), and 0.31 eV too high on average. The difference between two contacts or terminations was 0.66 eV off, which ties with the 0.67 eV of predicting none. Compounds and interface energies are unchecked. That comparison came before terminated faces were made to keep their order, and a rerun of most of those cases was no better. The calculated gap is 5.30 eV, against a measured 5.47 (as quoted by Baumann and Nemanich, Journal of Applied Physics 83, 2072, 1998). So these values are this method's, and aren't known to be a real contact's.", "properties": {}}, "notes": ["every interface is clean and at 0 K; the search lets the outer 3 to 4 Å of each crystal mix, which for a reactive metal can take up most or all of the contact, as that may be only 11 Å thick", "the search is short and can miss the lowest arrangement, and the barriers have no image lowering or band bending", "the k-mesh is shifted to leave out the zone's centre, so states at a band's very edge aren't sampled; a negative barrier means that the Fermi level lies in the band, and its size is rough", "VASP supplied the band edges' small steps from the k-mesh to the true extrema, and the spin–orbit shift"], "electron_barrier_eV": 3.64, "hole_barrier_eV": 1.65, "hse06_band_gap_eV": 5.3, "interface_energy_J_per_m2": 4.52, "interface_energy_with_no_reservoir_J_per_m2": 4.52, "values_are": "means over the cells", "cells_without_a_result": 0, "barrier_standard_error_eV": 0.07, "barrier_standard_error_is": "from the 0.14 eV by which such a contact's cells usually scatter", "chemical_potentials_against_the_elements_eV": {"C": 0.0, "K": 0.0}, "cells": [{"contact_face": "(110)", "contact_strains_percent": [-5.7, -5.7], "area_angstrom2": 53.8, "formula": "C144K14", "electron_barrier_eV": 3.66, "hole_barrier_eV": 1.64, "interface_energy_J_per_m2": 4.46, "k_mesh": [6, 2, 1], "largest_force_eV_per_angstrom": 0.11, "relaxation_settled": true, "thickest_mixed_layer_angstrom": 0.0, "contact_atoms": 14, "contact_atoms_over_3.6_angstrom_from_the_semiconductors": 6, "structure_from_the_learned_potential": {"lattice_angstrom": [[2.518, 3.561, 0.0], [-10.071, 7.121, 0.0], [2.829, -0.627, 30.302]], "species": ["K", "K", "K", "K", "C", "C", "C", "C", "C", "C", "C", "C", "C", "C", "C", "C", "C", "C", "C", "C", "C", "C", "C", "C", "C", "C", "C", "C", "C", "C", "C", "C", "C", "C", "C", "C", "C", "C", "C", "C", "C", "C", "C", "C", "C", "C", "C", "C", "C", "C", "C", "C", "C", "C", "C", "C", "C", "C", "C", "C", "C", "C", "C", "C", "C", "C", "C", "C", "C", "C", "C", "C", "C", "C", "C", "C", "C", "C", "C", "C", "C", "C", "C", "C", "C", "C", "C", "C", "C", "C", "C", "C", "C", "C", "C", "C", "C", "C", "C", "C", "C", "C", "C", "C", "C", "C", "C", "C", "C", "C", "C", "C", "C", "C", "C", "C", "C", "C", "C", "C", "C", "C", "C", "C", "C", "C", "C", "C", "C", "C", "C", "C", "C", "C", "C", "C", "C", "C", "C", "C", "C", "C", "C", "C", "C", "C", "C", "C", "K", "K", "K", "K", "K", "K", "K", "K", "K", "K"], "cartesian_positions_angstrom": [[-8.194, 7.559, -9.092], [-3.11, 4.018, -9.083], [-4.406, 7.564, -9.055], [0.63, 4.004, -9.036], [-1.257, 5.422, -6.834], [-6.294, 8.983, -6.833], [-7.557, 9.705, -6.823], [-2.52, 6.145, -6.82], [1.254, 1.88, -6.796], [-3.78, 5.441, -6.795], [-7.551, 6.128, -6.789], [-2.514, 2.567, -6.786], [-6.292, 5.44, -6.776], [-1.257, 1.878, -6.773], [-5.038, 6.13, -6.768], [-0.004, 2.569, -6.766], [-2.519, 3.594, -5.685], [0.002, 0.023, -5.685], [-8.812, 7.978, -5.683], [-7.554, 7.153, -5.685], [-1.262, 4.428, -5.683], [-5.034, 3.587, -5.686], [-3.777, 4.419, -5.682], [-6.298, 7.988, -5.684], [-3.776, 7.975, -5.677], [-5.039, 7.158, -5.68], [-0.004, 3.598, -5.678], [1.26, 4.413, -5.675], [-2.519, 2.67, -4.401], [-8.813, 8.902, -4.403], [-1.26, 5.344, -4.405], [-7.553, 9.788, -4.403], [-6.295, 8.904, -4.405], [-3.777, 5.344, -4.402], [-7.554, 6.229, -4.402], [-1.259, 1.784, -4.4], [-6.294, 5.344, -4.4], [-2.518, 6.229, -4.404], [-5.036, 6.229, -4.399], [-0.001, 2.668, -4.399], [-7.553, 7.121, -3.147], [-6.294, 8.011, -3.147], [-2.518, 7.121, -3.147], [-3.777, 4.451, -3.147], [-5.036, 7.121, -3.147], [-3.777, 8.011, -3.147], [-2.518, 3.561, -3.147], [-1.259, 4.451, -3.147], [-7.553, 10.682, -3.147], [-8.812, 8.011, -3.147], [0.0, 3.561, -3.147], [-1.259, 0.89, -3.147], [-6.294, 8.902, -1.888], [-7.553, 6.231, -1.888], [-3.777, 5.341, -1.888], [-2.518, 6.231, -1.888], [-6.294, 5.341, -1.888], [-5.036, 6.231, -1.888], [-1.259, 5.341, -1.888], [-2.518, 2.67, -1.888], [-8.812, 8.902, -1.888], [-7.553, 9.792, -1.888], [-1.259, 1.78, -1.888], [0.0, 2.67, -1.888], [-7.553, 7.121, -0.629], [-6.294, 8.011, -0.629], [-2.518, 7.121, -0.629], [-3.777, 4.451, -0.629], [-5.036, 7.121, -0.629], [-3.777, 8.011, -0.629], [-2.518, 3.561, -0.629], [-1.259, 4.451, -0.629], [-7.553, 10.682, -0.629], [-8.812, 8.011, -0.629], [0.0, 3.561, -0.629], [1.259, 4.451, -0.629], [-6.294, 8.902, 0.629], [-7.553, 6.231, 0.629], [-3.777, 5.341, 0.629], [-2.518, 6.231, 0.629], [-6.294, 5.341, 0.629], [-5.036, 6.231, 0.629], [-1.259, 5.341, 0.629], [-2.518, 2.67, 0.629], [-8.812, 8.902, 0.629], [-7.553, 9.792, 0.629], [-1.259, 1.78, 0.629], [0.0, 2.67, 0.629], [-7.553, 7.121, 1.888], [-6.294, 8.011, 1.888], [-2.518, 7.121, 1.888], [-3.777, 4.451, 1.888], [-5.036, 7.121, 1.888], [-3.777, 8.011, 1.888], [-2.518, 3.561, 1.888], [-1.259, 4.451, 1.888], [-7.553, 10.682, 1.888], [-8.812, 8.011, 1.888], [0.0, 3.561, 1.888], [1.259, 4.451, 1.888], [-6.294, 8.902, 3.147], [-7.553, 6.231, 3.147], [-3.777, 5.341, 3.147], [-2.518, 6.231, 3.147], [-6.294, 5.341, 3.147], [-5.036, 6.231, 3.147], [-1.259, 5.341, 3.147], [-2.518, 2.67, 3.147], [-8.812, 8.902, 3.147], [-7.553, 9.792, 3.147], [-1.259, 1.78, 3.147], [0.0, 2.67, 3.147], [-7.554, 7.123, 4.401], [-1.261, 4.449, 4.399], [-2.519, 3.564, 4.401], [-8.813, 8.01, 4.402], [-3.778, 8.009, 4.404], [-3.779, 4.45, 4.402], [-6.296, 8.008, 4.399], [-0.002, 0.003, 4.405], [-5.038, 3.563, 4.406], [1.258, 4.449, 4.404], [-0.001, 3.563, 4.403], [-5.036, 7.122, 4.403], [1.257, 1.813, 5.687], [-6.298, 8.937, 5.681], [-1.262, 5.377, 5.682], [-2.518, 2.636, 5.678], [-0.001, 2.641, 5.684], [-7.556, 9.767, 5.684], [-7.553, 6.195, 5.678], [-3.778, 5.372, 5.688], [-2.522, 6.207, 5.685], [-5.037, 6.2, 5.685], [-1.258, 1.807, 5.687], [-6.293, 5.366, 5.688], [-6.296, 7.913, 6.776], [-1.26, 4.352, 6.776], [-2.515, 3.658, 6.781], [-8.806, 7.906, 6.79], [-7.55, 7.218, 6.781], [-3.772, 4.346, 6.792], [-0.003, 3.664, 6.798], [-5.04, 7.222, 6.8], [1.259, 4.366, 6.823], [-3.778, 7.925, 6.824], [0.002, 0.081, 6.834], [-5.034, 3.642, 6.834], [0.639, 2.23, 9.065], [-4.399, 5.788, 9.079], [-3.135, 2.233, 9.108], [-5.685, 9.355, 9.1], [-2.572, 4.799, 13.247], [-0.677, 0.468, 13.118], [-6.292, 6.956, 13.203], [-2.226, 2.19, 17.123], [-7.82, 8.711, 17.217], [-5.93, 4.342, 17.069]]}, "structure_relaxed_in_r2scan": {"lattice_angstrom": [[2.518, 3.561, 0.0], [-10.071, 7.121, 0.0], [2.84, -0.648, 30.365]], "species": ["K", "K", "K", "K", "C", "C", "C", "C", "C", "C", "C", "C", "C", "C", "C", "C", "C", "C", "C", "C", "C", "C", "C", "C", "C", "C", "C", "C", "C", "C", "C", "C", "C", "C", "C", "C", "C", "C", "C", "C", "C", "C", "C", "C", "C", "C", "C", "C", "C", "C", "C", "C", "C", "C", "C", "C", "C", "C", "C", "C", "C", "C", "C", "C", "C", "C", "C", "C", "C", "C", "C", "C", "C", "C", "C", "C", "C", "C", "C", "C", "C", "C", "C", "C", "C", "C", "C", "C", "C", "C", "C", "C", "C", "C", "C", "C", "C", "C", "C", "C", "C", "C", "C", "C", "C", "C", "C", "C", "C", "C", "C", "C", "C", "C", "C", "C", "C", "C", "C", "C", "C", "C", "C", "C", "C", "C", "C", "C", "C", "C", "C", "C", "C", "C", "C", "C", "C", "C", "C", "C", "C", "C", "C", "C", "C", "C", "C", "C", "K", "K", "K", "K", "K", "K", "K", "K", "K", "K"], "cartesian_positions_angstrom": [[-8.203, 7.56, -9.109], [-3.114, 4.012, -9.1], [-4.404, 7.568, -9.078], [0.627, 4.005, -9.076], [-1.256, 5.418, -6.836], [-6.292, 8.98, -6.836], [-7.554, 9.71, -6.825], [-2.518, 6.149, -6.823], [1.254, 1.884, -6.783], [-3.782, 5.445, -6.784], [-7.548, 6.127, -6.775], [-2.512, 2.565, -6.771], [-6.291, 5.442, -6.762], [-1.256, 1.881, -6.761], [-5.039, 6.13, -6.754], [-0.003, 2.568, -6.752], [-2.517, 3.593, -5.688], [0.003, 0.019, -5.691], [-8.813, 7.983, -5.686], [-7.553, 7.153, -5.689], [-1.261, 4.435, -5.686], [-5.032, 3.58, -5.69], [-3.777, 4.423, -5.686], [-6.297, 7.995, -5.687], [-3.773, 7.974, -5.681], [-5.039, 7.16, -5.682], [-0.004, 3.598, -5.681], [1.262, 4.413, -5.679], [-2.517, 2.667, -4.404], [-8.811, 8.905, -4.403], [-1.26, 5.345, -4.406], [-7.552, 9.79, -4.408], [-6.296, 8.905, -4.407], [-3.777, 5.345, -4.403], [-7.554, 6.228, -4.404], [-1.257, 1.783, -4.401], [-6.294, 5.343, -4.402], [-2.517, 6.229, -4.407], [-5.037, 6.228, -4.402], [-0.0, 2.667, -4.401], [-7.553, 7.121, -3.147], [-6.294, 8.011, -3.147], [-2.518, 7.121, -3.147], [-3.777, 4.451, -3.147], [-5.036, 7.121, -3.147], [-3.777, 8.011, -3.147], [-2.518, 3.561, -3.147], [-1.259, 4.451, -3.147], [-7.553, 10.682, -3.147], [-8.812, 8.011, -3.147], [0.0, 3.561, -3.147], [-1.259, 0.89, -3.147], [-6.294, 8.902, -1.888], [-7.553, 6.231, -1.888], [-3.777, 5.341, -1.888], [-2.518, 6.231, -1.888], [-6.294, 5.341, -1.888], [-5.036, 6.231, -1.888], [-1.259, 5.341, -1.888], [-2.518, 2.67, -1.888], [-8.812, 8.902, -1.888], [-7.553, 9.792, -1.888], [-1.259, 1.78, -1.888], [0.0, 2.67, -1.888], [-7.553, 7.121, -0.629], [-6.294, 8.011, -0.629], [-2.518, 7.121, -0.629], [-3.777, 4.451, -0.629], [-5.036, 7.121, -0.629], [-3.777, 8.011, -0.629], [-2.518, 3.561, -0.629], [-1.259, 4.451, -0.629], [-7.553, 10.682, -0.629], [-8.812, 8.011, -0.629], [0.0, 3.561, -0.629], [1.259, 4.451, -0.629], [-6.294, 8.902, 0.629], [-7.553, 6.231, 0.629], [-3.777, 5.341, 0.629], [-2.518, 6.231, 0.629], [-6.294, 5.341, 0.629], [-5.036, 6.231, 0.629], [-1.259, 5.341, 0.629], [-2.518, 2.67, 0.629], [-8.812, 8.902, 0.629], [-7.553, 9.792, 0.629], [-1.259, 1.78, 0.629], [0.0, 2.67, 0.629], [-7.553, 7.121, 1.888], [-6.294, 8.011, 1.888], [-2.518, 7.121, 1.888], [-3.777, 4.451, 1.888], [-5.036, 7.121, 1.888], [-3.777, 8.011, 1.888], [-2.518, 3.561, 1.888], [-1.259, 4.451, 1.888], [-7.553, 10.682, 1.888], [-8.812, 8.011, 1.888], [0.0, 3.561, 1.888], [1.259, 4.451, 1.888], [-6.294, 8.902, 3.147], [-7.553, 6.231, 3.147], [-3.777, 5.341, 3.147], [-2.518, 6.231, 3.147], [-6.294, 5.341, 3.147], [-5.036, 6.231, 3.147], [-1.259, 5.341, 3.147], [-2.518, 2.67, 3.147], [-8.812, 8.902, 3.147], [-7.553, 9.792, 3.147], [-1.259, 1.78, 3.147], [0.0, 2.67, 3.147], [-7.553, 7.123, 4.402], [-1.26, 4.449, 4.402], [-2.516, 3.563, 4.402], [-8.812, 8.008, 4.405], [-3.775, 8.009, 4.408], [-3.776, 4.448, 4.404], [-6.296, 8.008, 4.402], [-0.002, 0.002, 4.408], [-5.036, 3.564, 4.407], [1.26, 4.449, 4.409], [0.0, 3.564, 4.404], [-5.036, 7.124, 4.404], [1.26, 1.812, 5.689], [-6.299, 8.94, 5.683], [-1.264, 5.378, 5.684], [-2.515, 2.633, 5.682], [-0.001, 2.641, 5.689], [-7.556, 9.776, 5.69], [-7.55, 6.194, 5.682], [-3.777, 5.372, 5.689], [-2.522, 6.214, 5.689], [-5.038, 6.201, 5.688], [-1.256, 1.799, 5.691], [-6.293, 5.359, 5.691], [-6.296, 7.91, 6.757], [-1.26, 4.349, 6.76], [-2.513, 3.662, 6.76], [-8.804, 7.908, 6.777], [-7.548, 7.222, 6.761], [-3.769, 4.346, 6.778], [-0.002, 3.665, 6.781], [-5.04, 7.225, 6.781], [1.26, 4.37, 6.83], [-3.776, 7.929, 6.828], [0.005, 0.08, 6.834], [-5.031, 3.64, 6.832], [0.64, 2.23, 9.097], [-4.404, 5.787, 9.098], [-3.128, 2.227, 9.093], [-5.68, 9.352, 9.086], [-2.575, 4.818, 13.293], [-0.646, 0.508, 13.194], [-6.316, 6.937, 13.215], [-2.251, 2.174, 17.136], [-7.843, 8.682, 17.166], [-5.942, 4.337, 17.053]]}}, {"contact_face": "(100)", "contact_strains_percent": [-0.0, -5.7], "area_angstrom2": 53.8, "formula": "C144K10", "electron_barrier_eV": 3.6, "hole_barrier_eV": 1.69, "interface_energy_J_per_m2": 4.5, "k_mesh": [4, 4, 1], "largest_force_eV_per_angstrom": 0.119, "relaxation_settled": true, "thickest_mixed_layer_angstrom": 0.0, "contact_atoms": 10, "contact_atoms_over_3.6_angstrom_from_the_semiconductors": 2, "structure_from_the_learned_potential": {"lattice_angstrom": [[0.0, 7.121, 0.0], [-7.553, 0.0, 0.0], [-2.733, -1.741, 26.15]], "species": ["K", "K", "K", "K", "C", "C", "C", "C", "C", "C", "C", "C", "C", "C", "C", "C", "C", "C", "C", "C", "C", "C", "C", "C", "C", "C", "C", "C", "C", "C", "C", "C", "C", "C", "C", "C", "C", "C", "C", "C", "C", "C", "C", "C", "C", "C", "C", "C", "C", "C", "C", "C", "C", "C", "C", "C", "C", "C", "C", "C", "C", "C", "C", "C", "C", "C", "C", "C", "C", "C", "C", "C", "C", "C", "C", "C", "C", "C", "C", "C", "C", "C", "C", "C", "C", "C", "C", "C", "C", "C", "C", "C", "C", "C", "C", "C", "C", "C", "C", "C", "C", "C", "C", "C", "C", "C", "C", "C", "C", "C", "C", "C", "C", "C", "C", "C", "C", "C", "C", "C", "C", "C", "C", "C", "C", "C", "C", "C", "C", "C", "C", "C", "C", "C", "C", "C", "C", "C", "C", "C", "C", "C", "C", "C", "C", "C", "C", "C", "K", "K", "K", "K", "K", "K"], "cartesian_positions_angstrom": [[-5.936, 3.95, -9.064], [-2.169, 4.056, -9.067], [-4.318, 0.388, -9.046], [-0.531, 0.499, -9.05], [-6.293, 1.858, -6.841], [-3.779, 5.42, -6.835], [-2.518, 6.147, -6.828], [-0.004, 2.585, -6.823], [-1.254, 5.438, -6.804], [-5.031, 2.568, -6.795], [-1.263, 1.881, -6.789], [-3.772, 1.879, -6.778], [-5.041, 6.125, -6.78], [-6.296, 5.44, -6.77], [-7.551, 6.129, -6.77], [-2.519, 2.567, -6.762], [-7.552, 0.039, -5.682], [-2.518, 0.023, -5.686], [-0.0, 3.585, -5.686], [-6.294, 0.868, -5.684], [-5.037, 0.032, -5.684], [-2.52, 3.602, -5.682], [-1.26, 0.857, -5.682], [-5.035, 3.588, -5.685], [-3.778, 4.427, -5.684], [-3.777, 0.851, -5.681], [-1.258, 4.422, -5.683], [-6.296, 4.41, -5.68], [-6.296, 1.783, -4.406], [-3.776, 5.343, -4.406], [-7.553, 6.229, -4.4], [-2.517, 6.229, -4.404], [-0.002, 2.668, -4.404], [-3.776, 1.782, -4.402], [-1.261, 1.782, -4.403], [-2.519, 2.669, -4.399], [-1.258, 5.343, -4.404], [-5.036, 6.228, -4.401], [-5.036, 2.668, -4.402], [-6.295, 5.343, -4.401], [0.0, 0.0, -3.147], [-1.259, 4.451, -3.147], [0.0, 3.561, -3.147], [-1.259, 0.89, -3.147], [-5.036, 0.0, -3.147], [-6.294, 4.451, -3.147], [-5.036, 3.561, -3.147], [-6.294, 0.89, -3.147], [-2.518, 0.0, -3.147], [-3.777, 4.451, -3.147], [-2.518, 3.561, -3.147], [-3.777, 0.89, -3.147], [-6.294, 1.78, -1.888], [0.0, 6.231, -1.888], [-6.294, 5.341, -1.888], [0.0, 2.67, -1.888], [-3.777, 1.78, -1.888], [-5.036, 6.231, -1.888], [-3.777, 5.341, -1.888], [-5.036, 2.67, -1.888], [-1.259, 1.78, -1.888], [-2.518, 6.231, -1.888], [-1.259, 5.341, -1.888], [-2.518, 2.67, -1.888], [-5.036, 3.561, -0.629], [-6.294, 0.89, -0.629], [-5.036, 0.0, -0.629], [-6.294, 4.451, -0.629], [-2.518, 3.561, -0.629], [-3.777, 0.89, -0.629], [-2.518, 0.0, -0.629], [-3.777, 4.451, -0.629], [0.0, 3.561, -0.629], [-1.259, 0.89, -0.629], [0.0, 0.0, -0.629], [-1.259, 4.451, -0.629], [-3.777, 5.341, 0.629], [-5.036, 2.67, 0.629], [-3.777, 1.78, 0.629], [-5.036, 6.231, 0.629], [-1.259, 5.341, 0.629], [-2.518, 2.67, 0.629], [-1.259, 1.78, 0.629], [-2.518, 6.231, 0.629], [-6.294, 5.341, 0.629], [-7.553, 2.67, 0.629], [-6.294, 1.78, 0.629], [-7.553, 6.231, 0.629], [-2.518, 0.0, 1.888], [-3.777, 4.451, 1.888], [-2.518, 3.561, 1.888], [-3.777, 0.89, 1.888], [0.0, 0.0, 1.888], [-1.259, 4.451, 1.888], [0.0, 3.561, 1.888], [-1.259, 0.89, 1.888], [-5.036, 0.0, 1.888], [-6.294, 4.451, 1.888], [-5.036, 3.561, 1.888], [-6.294, 0.89, 1.888], [-1.259, 1.78, 3.147], [-2.518, 6.231, 3.147], [-1.259, 5.341, 3.147], [-2.518, 2.67, 3.147], [-6.294, 1.78, 3.147], [-7.553, 6.231, 3.147], [-6.294, 5.341, 3.147], [-7.553, 2.67, 3.147], [-3.777, 1.78, 3.147], [-5.036, 6.231, 3.147], [-3.777, 5.341, 3.147], [-5.036, 2.67, 3.147], [-1.259, 0.888, 4.4], [-3.778, 4.449, 4.401], [0.0, 3.564, 4.404], [-2.518, 0.003, 4.4], [-6.293, 4.449, 4.4], [-5.035, 3.563, 4.4], [-0.001, 0.003, 4.402], [-3.778, 0.888, 4.402], [-1.26, 4.448, 4.405], [-6.295, 0.888, 4.404], [-2.519, 3.564, 4.405], [-5.036, 0.002, 4.406], [-5.037, 2.633, 5.679], [-1.26, 1.822, 5.681], [-2.517, 6.195, 5.679], [-5.036, 6.21, 5.685], [-0.001, 2.645, 5.681], [-3.777, 1.809, 5.684], [-3.778, 5.376, 5.684], [-0.003, 6.199, 5.681], [-6.295, 5.38, 5.682], [-6.296, 1.807, 5.687], [-2.519, 2.647, 5.684], [-1.26, 5.364, 5.687], [-1.26, 0.787, 6.76], [-5.037, 3.665, 6.766], [-6.29, 4.35, 6.773], [-2.514, 0.102, 6.778], [-3.781, 4.35, 6.786], [-0.004, 0.101, 6.792], [-3.771, 0.795, 6.803], [-6.297, 0.802, 6.819], [0.006, 3.655, 6.811], [-1.258, 4.363, 6.826], [-5.035, 0.085, 6.838], [-2.521, 3.648, 6.828], [-3.157, 5.844, 9.071], [-6.921, 5.745, 9.071], [-0.975, 2.205, 9.088], [-4.747, 2.256, 9.09], [-2.146, 4.027, 13.081], [-5.915, 0.475, 13.08]]}, "structure_relaxed_in_r2scan": {"lattice_angstrom": [[0.0, 7.121, 0.0], [-7.553, 0.0, 0.0], [-3.051, -1.758, 26.949]], "species": ["K", "K", "K", "K", "C", "C", "C", "C", "C", "C", "C", "C", "C", "C", "C", "C", "C", "C", "C", "C", "C", "C", "C", "C", "C", "C", "C", "C", "C", "C", "C", "C", "C", "C", "C", "C", "C", "C", "C", "C", "C", "C", "C", "C", "C", "C", "C", "C", "C", "C", "C", "C", "C", "C", "C", "C", "C", "C", "C", "C", "C", "C", "C", "C", "C", "C", "C", "C", "C", "C", "C", "C", "C", "C", "C", "C", "C", "C", "C", "C", "C", "C", "C", "C", "C", "C", "C", "C", "C", "C", "C", "C", "C", "C", "C", "C", "C", "C", "C", "C", "C", "C", "C", "C", "C", "C", "C", "C", "C", "C", "C", "C", "C", "C", "C", "C", "C", "C", "C", "C", "C", "C", "C", "C", "C", "C", "C", "C", "C", "C", "C", "C", "C", "C", "C", "C", "C", "C", "C", "C", "C", "C", "C", "C", "C", "C", "C", "C", "K", "K", "K", "K", "K", "K"], "cartesian_positions_angstrom": [[-6.052, 3.936, -9.044], [-2.273, 4.073, -9.048], [-4.188, 0.407, -9.05], [-0.414, 0.482, -9.054], [-6.29, 1.854, -6.845], [-3.78, 5.42, -6.832], [-2.512, 6.16, -6.848], [-0.005, 2.594, -6.837], [-1.249, 5.437, -6.789], [-5.027, 2.575, -6.793], [-1.265, 1.881, -6.776], [-3.772, 1.888, -6.749], [-5.042, 6.13, -6.779], [-6.296, 5.45, -6.744], [-7.548, 6.125, -6.752], [-2.519, 2.562, -6.747], [-7.548, 0.044, -5.685], [-2.516, 0.011, -5.687], [-0.001, 3.575, -5.687], [-6.29, 0.88, -5.69], [-5.038, 0.029, -5.685], [-2.519, 3.605, -5.685], [-1.263, 0.86, -5.686], [-5.03, 3.584, -5.685], [-3.779, 4.436, -5.689], [-3.773, 0.848, -5.685], [-1.253, 4.426, -5.685], [-6.295, 4.407, -5.686], [-6.293, 1.784, -4.407], [-3.779, 5.343, -4.408], [-7.552, 6.231, -4.403], [-2.519, 6.226, -4.406], [0.0, 2.667, -4.407], [-3.775, 1.782, -4.401], [-1.259, 1.783, -4.402], [-2.518, 2.668, -4.401], [-1.257, 5.345, -4.403], [-5.038, 6.228, -4.402], [-5.033, 2.667, -4.403], [-6.296, 5.342, -4.4], [0.0, 0.0, -3.147], [-1.259, 4.451, -3.147], [0.0, 3.561, -3.147], [-1.259, 0.89, -3.147], [-5.036, 0.0, -3.147], [-6.294, 4.451, -3.147], [-5.036, 3.561, -3.147], [-6.294, 0.89, -3.147], [-2.518, 0.0, -3.147], [-3.777, 4.451, -3.147], [-2.518, 3.561, -3.147], [-3.777, 0.89, -3.147], [-6.294, 1.78, -1.888], [0.0, 6.231, -1.888], [-6.294, 5.341, -1.888], [0.0, 2.67, -1.888], [-3.777, 1.78, -1.888], [-5.036, 6.231, -1.888], [-3.777, 5.341, -1.888], [-5.036, 2.67, -1.888], [-1.259, 1.78, -1.888], [-2.518, 6.231, -1.888], [-1.259, 5.341, -1.888], [-2.518, 2.67, -1.888], [-5.036, 3.561, -0.629], [-6.294, 0.89, -0.629], [-5.036, 0.0, -0.629], [-6.294, 4.451, -0.629], [-2.518, 3.561, -0.629], [-3.777, 0.89, -0.629], [-2.518, 0.0, -0.629], [-3.777, 4.451, -0.629], [0.0, 3.561, -0.629], [-1.259, 0.89, -0.629], [0.0, 0.0, -0.629], [-1.259, 4.451, -0.629], [-3.777, 5.341, 0.629], [-5.036, 2.67, 0.629], [-3.777, 1.78, 0.629], [-5.036, 6.231, 0.629], [-1.259, 5.341, 0.629], [-2.518, 2.67, 0.629], [-1.259, 1.78, 0.629], [-2.518, 6.231, 0.629], [-6.294, 5.341, 0.629], [-7.553, 2.67, 0.629], [-6.294, 1.78, 0.629], [-7.553, 6.231, 0.629], [-2.518, 0.0, 1.888], [-3.777, 4.451, 1.888], [-2.518, 3.561, 1.888], [-3.777, 0.89, 1.888], [0.0, 0.0, 1.888], [-1.259, 4.451, 1.888], [0.0, 3.561, 1.888], [-1.259, 0.89, 1.888], [-5.036, 0.0, 1.888], [-6.294, 4.451, 1.888], [-5.036, 3.561, 1.888], [-6.294, 0.89, 1.888], [-1.259, 1.78, 3.147], [-2.518, 6.231, 3.147], [-1.259, 5.341, 3.147], [-2.518, 2.67, 3.147], [-6.294, 1.78, 3.147], [-7.553, 6.231, 3.147], [-6.294, 5.341, 3.147], [-7.553, 2.67, 3.147], [-3.777, 1.78, 3.147], [-5.036, 6.231, 3.147], [-3.777, 5.341, 3.147], [-5.036, 2.67, 3.147], [-1.26, 0.89, 4.402], [-3.779, 4.447, 4.401], [0.003, 3.564, 4.406], [-2.515, -0.0, 4.403], [-6.292, 4.45, 4.403], [-5.036, 3.561, 4.402], [-0.003, 0.003, 4.401], [-3.772, 0.887, 4.405], [-1.258, 4.447, 4.407], [-6.296, 0.886, 4.405], [-2.519, 3.563, 4.405], [-5.034, 0.005, 4.407], [-5.034, 2.623, 5.686], [-1.259, 1.825, 5.687], [-2.515, 6.193, 5.687], [-5.035, 6.223, 5.688], [0.006, 2.65, 5.688], [-3.77, 1.799, 5.687], [-3.782, 5.377, 5.683], [-0.006, 6.196, 5.683], [-6.292, 5.38, 5.687], [-6.296, 1.796, 5.686], [-2.52, 2.654, 5.687], [-1.259, 5.35, 5.687], [-1.259, 0.781, 6.748], [-5.036, 3.667, 6.746], [-6.287, 4.346, 6.761], [-2.512, 0.106, 6.761], [-3.783, 4.346, 6.76], [-0.004, 0.104, 6.76], [-3.768, 0.804, 6.816], [-6.3, 0.803, 6.818], [0.01, 3.646, 6.815], [-1.256, 4.381, 6.852], [-5.033, 0.069, 6.853], [-2.525, 3.648, 6.817], [-3.058, 5.735, 9.038], [-6.837, 5.833, 9.04], [-1.35, 2.332, 9.029], [-5.128, 2.122, 9.021], [-2.025, 4.116, 13.567], [-5.778, 0.401, 13.536]]}}, {"contact_face": "(110)", "contact_strains_percent": [-5.7, -5.7], "area_angstrom2": 35.9, "formula": "C96K8", "electron_barrier_eV": 3.67, "hole_barrier_eV": 1.62, "interface_energy_J_per_m2": 4.52, "k_mesh": [6, 4, 1], "largest_force_eV_per_angstrom": 0.047, "relaxation_settled": true, "thickest_mixed_layer_angstrom": 0.0, "contact_atoms": 8, "contact_atoms_over_3.6_angstrom_from_the_semiconductors": 4, "structure_from_the_learned_potential": {"lattice_angstrom": [[5.035, 0.0, 0.0], [0.0, 7.121, 0.0], [1.206, 0.197, 30.097]], "species": ["K", "K", "C", "C", "C", "C", "C", "C", "C", "C", "C", "C", "C", "C", "C", "C", "C", "C", "C", "C", "C", "C", "C", "C", "C", "C", "C", "C", "C", "C", "C", "C", "C", "C", "C", "C", "C", "C", "C", "C", "C", "C", "C", "C", "C", "C", "C", "C", "C", "C", "C", "C", "C", "C", "C", "C", "C", "C", "C", "C", "C", "C", "C", "C", "C", "C", "C", "C", "C", "C", "C", "C", "C", "C", "C", "C", "C", "C", "C", "C", "C", "C", "C", "C", "C", "C", "C", "C", "C", "C", "C", "C", "C", "C", "C", "C", "C", "C", "K", "K", "K", "K", "K", "K"], "cartesian_positions_angstrom": [[1.941, 4.025, -9.112], [4.46, 0.462, -9.112], [1.259, 1.876, -6.787], [3.776, 5.435, -6.785], [3.777, 1.879, -6.784], [1.261, 5.441, -6.782], [0.001, 2.571, -6.788], [2.518, 2.568, -6.784], [2.52, 6.134, -6.786], [0.0, 6.129, -6.782], [0.002, 3.593, -5.688], [2.518, 0.033, -5.685], [1.258, 0.858, -5.686], [3.776, 4.416, -5.684], [-0.0, 0.03, -5.681], [2.516, 3.59, -5.682], [3.776, 0.859, -5.682], [1.26, 4.422, -5.68], [2.518, 6.228, -4.402], [1.258, 5.343, -4.4], [5.035, 2.67, -4.402], [1.259, 1.783, -4.404], [2.518, 2.668, -4.401], [3.776, 1.783, -4.402], [3.777, 5.342, -4.402], [5.035, 6.228, -4.401], [0.0, 0.0, -3.147], [3.777, 4.451, -3.147], [0.0, 3.561, -3.147], [3.777, 0.89, -3.147], [2.518, 0.0, -3.147], [1.259, 4.451, -3.147], [2.518, 3.561, -3.147], [1.259, 0.89, -3.147], [1.259, 1.78, -1.888], [0.0, 6.231, -1.888], [1.259, 5.341, -1.888], [0.0, 2.67, -1.888], [3.777, 1.78, -1.888], [2.518, 6.231, -1.888], [3.777, 5.341, -1.888], [2.518, 2.67, -1.888], [2.518, 3.561, -0.629], [1.259, 0.89, -0.629], [2.518, 0.0, -0.629], [1.259, 4.451, -0.629], [0.0, 3.561, -0.629], [3.777, 0.89, -0.629], [0.0, 0.0, -0.629], [3.777, 4.451, -0.629], [3.777, 5.341, 0.629], [2.518, 2.67, 0.629], [3.777, 1.78, 0.629], [2.518, 6.231, 0.629], [1.259, 5.341, 0.629], [0.0, 2.67, 0.629], [1.259, 1.78, 0.629], [0.0, 6.231, 0.629], [0.0, 0.0, 1.888], [3.777, 4.451, 1.888], [0.0, 3.561, 1.888], [3.777, 0.89, 1.888], [2.518, 0.0, 1.888], [1.259, 4.451, 1.888], [2.518, 3.561, 1.888], [1.259, 0.89, 1.888], [1.259, 1.78, 3.147], [0.0, 6.231, 3.147], [1.259, 5.341, 3.147], [0.0, 2.67, 3.147], [3.777, 1.78, 3.147], [2.518, 6.231, 3.147], [3.777, 5.341, 3.147], [2.518, 2.67, 3.147], [2.516, 0.005, 4.402], [5.035, 3.562, 4.403], [1.26, 4.446, 4.4], [1.258, 0.891, 4.402], [3.774, 4.444, 4.399], [3.777, 0.89, 4.403], [5.036, 0.005, 4.402], [2.516, 3.56, 4.405], [0.0, 2.646, 5.685], [2.517, 6.202, 5.681], [2.516, 2.64, 5.685], [3.776, 5.371, 5.681], [5.034, 6.201, 5.68], [3.779, 1.817, 5.689], [1.257, 1.813, 5.685], [1.258, 5.372, 5.688], [3.776, 4.349, 6.776], [1.258, 0.787, 6.775], [1.261, 4.353, 6.783], [3.777, 0.792, 6.78], [5.034, 3.663, 6.798], [2.516, 3.656, 6.8], [2.517, 0.099, 6.795], [-0.003, 0.096, 6.796], [0.724, 2.235, 9.125], [3.242, 5.798, 9.125], [3.225, 3.124, 13.052], [0.706, 6.685, 13.053], [0.642, 3.334, 17.068], [3.157, 6.896, 17.065]]}, "structure_relaxed_in_r2scan": {"lattice_angstrom": [[5.035, 0.0, 0.0], [0.0, 7.121, 0.0], [1.195, 0.154, 30.17]], "species": ["K", "K", "C", "C", "C", "C", "C", "C", "C", "C", "C", "C", "C", "C", "C", "C", "C", "C", "C", "C", "C", "C", "C", "C", "C", "C", "C", "C", "C", "C", "C", "C", "C", "C", "C", "C", "C", "C", "C", "C", "C", "C", "C", "C", "C", "C", "C", "C", "C", "C", "C", "C", "C", "C", "C", "C", "C", "C", "C", "C", "C", "C", "C", "C", "C", "C", "C", "C", "C", "C", "C", "C", "C", "C", "C", "C", "C", "C", "C", "C", "C", "C", "C", "C", "C", "C", "C", "C", "C", "C", "C", "C", "C", "C", "C", "C", "C", "C", "K", "K", "K", "K", "K", "K"], "cartesian_positions_angstrom": [[1.972, 4.016, -9.116], [4.491, 0.456, -9.115], [1.256, 1.875, -6.789], [3.774, 5.436, -6.79], [3.774, 1.884, -6.776], [1.256, 5.444, -6.776], [-0.0, 2.576, -6.786], [2.518, 2.565, -6.77], [2.517, 6.136, -6.787], [-0.0, 6.126, -6.771], [-0.002, 3.59, -5.69], [2.517, 0.029, -5.691], [1.258, 0.861, -5.691], [3.775, 4.423, -5.691], [-0.002, 0.029, -5.688], [2.517, 3.59, -5.687], [3.776, 0.862, -5.688], [1.258, 4.422, -5.688], [2.517, 6.229, -4.404], [1.259, 5.343, -4.402], [5.036, 2.668, -4.405], [1.258, 1.782, -4.405], [2.517, 2.668, -4.402], [3.776, 1.783, -4.402], [3.776, 5.343, -4.405], [5.035, 6.228, -4.402], [0.0, 0.0, -3.147], [3.777, 4.451, -3.147], [0.0, 3.561, -3.147], [3.777, 0.89, -3.147], [2.518, 0.0, -3.147], [1.259, 4.451, -3.147], [2.518, 3.561, -3.147], [1.259, 0.89, -3.147], [1.259, 1.78, -1.888], [0.0, 6.231, -1.888], [1.259, 5.341, -1.888], [0.0, 2.67, -1.888], [3.777, 1.78, -1.888], [2.518, 6.231, -1.888], [3.777, 5.341, -1.888], [2.518, 2.67, -1.888], [2.518, 3.561, -0.629], [1.259, 0.89, -0.629], [2.518, 0.0, -0.629], [1.259, 4.451, -0.629], [0.0, 3.561, -0.629], [3.777, 0.89, -0.629], [0.0, 0.0, -0.629], [3.777, 4.451, -0.629], [3.777, 5.341, 0.629], [2.518, 2.67, 0.629], [3.777, 1.78, 0.629], [2.518, 6.231, 0.629], [1.259, 5.341, 0.629], [0.0, 2.67, 0.629], [1.259, 1.78, 0.629], [0.0, 6.231, 0.629], [0.0, 0.0, 1.888], [3.777, 4.451, 1.888], [0.0, 3.561, 1.888], [3.777, 0.89, 1.888], [2.518, 0.0, 1.888], [1.259, 4.451, 1.888], [2.518, 3.561, 1.888], [1.259, 0.89, 1.888], [1.259, 1.78, 3.147], [0.0, 6.231, 3.147], [1.259, 5.341, 3.147], [0.0, 2.67, 3.147], [3.777, 1.78, 3.147], [2.518, 6.231, 3.147], [3.777, 5.341, 3.147], [2.518, 2.67, 3.147], [2.518, 0.003, 4.403], [5.035, 3.564, 4.402], [1.259, 4.448, 4.403], [1.258, 0.887, 4.402], [3.776, 4.449, 4.401], [3.776, 0.889, 4.404], [5.034, 0.003, 4.405], [2.518, 3.563, 4.405], [0.001, 2.644, 5.687], [2.519, 6.204, 5.687], [2.517, 2.644, 5.69], [3.777, 5.371, 5.688], [5.036, 6.204, 5.689], [3.777, 1.812, 5.69], [1.259, 1.811, 5.687], [1.26, 5.371, 5.689], [3.778, 4.345, 6.766], [1.261, 0.785, 6.765], [1.26, 4.358, 6.782], [3.778, 0.797, 6.782], [5.035, 3.665, 6.779], [2.516, 3.657, 6.793], [2.518, 0.105, 6.778], [-0.001, 0.096, 6.791], [0.748, 2.254, 9.112], [3.266, 5.816, 9.111], [3.213, 3.084, 13.122], [0.7, 6.645, 13.132], [0.654, 3.36, 17.021], [3.171, 6.919, 17.025]]}}, {"contact_face": "(100)", "contact_strains_percent": [-0.0, -5.7], "area_angstrom2": 53.8, "formula": "C156K11", "electron_barrier_eV": 3.64, "hole_barrier_eV": 1.65, "interface_energy_J_per_m2": 4.62, "k_mesh": [6, 4, 1], "largest_force_eV_per_angstrom": 0.086, "relaxation_settled": true, "thickest_mixed_layer_angstrom": 0.0, "contact_atoms": 11, "contact_atoms_over_3.6_angstrom_from_the_semiconductors": 5, "structure_from_the_learned_potential": {"lattice_angstrom": [[5.035, 0.0, 0.0], [0.0, 10.682, 0.0], [2.302, 2.847, 32.708]], "species": ["K", "K", "K", "K", "K", "C", "C", "C", "C", "C", "C", "C", "C", "C", "C", "C", "C", "C", "C", "C", "C", "C", "C", "C", "C", "C", "C", "C", "C", "C", "C", "C", "C", "C", "C", "C", "C", "C", "C", "C", "C", "C", "C", "C", "C", "C", "C", "C", "C", "C", "C", "C", "C", "C", "C", "C", "C", "C", "C", "C", "C", "C", "C", "C", "C", "C", "C", "C", "C", "C", "C", "C", "C", "C", "C", "C", "C", "C", "C", "C", "C", "C", "C", "C", "C", "C", "C", "C", "C", "C", "C", "C", "C", "C", "C", "C", "C", "C", "C", "C", "C", "C", "C", "C", "C", "C", "C", "C", "C", "C", "C", "C", "C", "C", "C", "C", "C", "C", "C", "C", "C", "C", "C", "C", "C", "C", "C", "C", "C", "C", "C", "C", "C", "C", "C", "C", "C", "C", "C", "C", "C", "C", "C", "C", "C", "C", "C", "C", "C", "C", "C", "C", "C", "C", "C", "C", "C", "C", "C", "C", "C", "K", "K", "K", "K", "K", "K"], "cartesian_positions_angstrom": [[0.668, 10.045, -14.286], [0.627, 4.958, -14.393], [0.642, 2.24, -10.373], [3.119, 5.662, -10.369], [3.182, 9.476, -10.348], [0.001, 0.096, -8.045], [2.515, 7.214, -8.044], [2.516, 3.651, -8.042], [2.518, 0.102, -8.036], [5.036, 7.217, -8.042], [0.002, 3.657, -8.039], [3.777, 7.907, -8.048], [1.258, 7.907, -8.043], [3.779, 0.793, -8.042], [1.261, 4.35, -8.042], [1.26, 0.791, -8.04], [3.777, 4.342, -8.039], [1.256, 8.932, -6.946], [5.034, 6.197, -6.944], [3.78, 1.812, -6.939], [-0.003, 9.76, -6.945], [2.516, 6.196, -6.94], [1.258, 5.371, -6.941], [2.518, 9.76, -6.941], [3.776, 8.93, -6.942], [1.259, 1.81, -6.935], [3.775, 5.367, -6.942], [2.519, 2.634, -6.939], [0.002, 2.64, -6.934], [2.516, 7.123, -5.661], [-0.001, 7.122, -5.661], [3.776, 0.888, -5.658], [-0.002, 0.0, -5.661], [-0.002, 3.564, -5.656], [2.518, 0.001, -5.658], [1.256, 8.009, -5.66], [2.517, 3.559, -5.661], [1.259, 4.446, -5.659], [1.258, 0.884, -5.657], [3.777, 8.008, -5.661], [3.774, 4.447, -5.658], [5.035, 6.228, -4.407], [3.779, 1.78, -4.404], [2.517, 6.229, -4.404], [2.517, 9.79, -4.405], [5.035, 9.79, -4.406], [0.003, 2.666, -4.404], [1.258, 8.902, -4.404], [2.519, 2.666, -4.405], [3.776, 8.902, -4.406], [1.261, 1.778, -4.406], [3.776, 5.342, -4.406], [1.258, 5.342, -4.406], [0.0, 7.121, -3.147], [3.777, 4.451, -3.147], [0.0, 0.0, -3.147], [3.777, 8.011, -3.147], [0.0, 3.561, -3.147], [3.777, 0.89, -3.147], [2.518, 7.121, -3.147], [1.259, 4.451, -3.147], [2.518, 0.0, -3.147], [1.259, 8.011, -3.147], [2.518, 3.561, -3.147], [1.259, 0.89, -3.147], [1.259, 8.902, -1.888], [0.0, 6.231, -1.888], [1.259, 1.78, -1.888], [0.0, 9.792, -1.888], [1.259, 5.341, -1.888], [0.0, 2.67, -1.888], [3.777, 8.902, -1.888], [2.518, 6.231, -1.888], [3.777, 1.78, -1.888], [2.518, 9.792, -1.888], [3.777, 5.341, -1.888], [2.518, 2.67, -1.888], [2.518, 0.0, -0.629], [1.259, 8.011, -0.629], [2.518, 3.561, -0.629], [1.259, 0.89, -0.629], [2.518, 7.121, -0.629], [1.259, 4.451, -0.629], [0.0, 0.0, -0.629], [3.777, 8.011, -0.629], [0.0, 3.561, -0.629], [3.777, 0.89, -0.629], [0.0, 7.121, -0.629], [3.777, 4.451, -0.629], [3.777, 1.78, 0.629], [2.518, 9.792, 0.629], [3.777, 5.341, 0.629], [2.518, 2.67, 0.629], [3.777, 8.902, 0.629], [2.518, 6.231, 0.629], [1.259, 1.78, 0.629], [0.0, 9.792, 0.629], [1.259, 5.341, 0.629], [0.0, 2.67, 0.629], [1.259, 8.902, 0.629], [0.0, 6.231, 0.629], [0.0, 3.561, 1.888], [3.777, 0.89, 1.888], [0.0, 7.121, 1.888], [3.777, 4.451, 1.888], [0.0, 0.0, 1.888], [3.777, 8.011, 1.888], [2.518, 3.561, 1.888], [1.259, 0.89, 1.888], [2.518, 7.121, 1.888], [1.259, 4.451, 1.888], [2.518, 0.0, 1.888], [1.259, 8.011, 1.888], [1.259, 5.341, 3.147], [0.0, 2.67, 3.147], [1.259, 8.902, 3.147], [0.0, 6.231, 3.147], [1.259, 1.78, 3.147], [0.0, 9.792, 3.147], [3.777, 5.341, 3.147], [2.518, 2.67, 3.147], [3.777, 8.902, 3.147], [2.518, 6.231, 3.147], [3.777, 1.78, 3.147], [2.518, 9.792, 3.147], [2.517, 3.562, 4.4], [5.034, 0.002, 4.398], [5.036, 7.125, 4.402], [2.517, 0.001, 4.402], [5.036, 3.561, 4.405], [3.775, 0.888, 4.402], [3.777, 8.011, 4.404], [3.776, 4.447, 4.402], [1.259, 4.448, 4.403], [1.26, 8.011, 4.403], [2.518, 7.125, 4.405], [1.259, 0.888, 4.405], [2.517, 2.64, 5.683], [3.775, 1.808, 5.683], [1.26, 8.934, 5.683], [1.259, 1.81, 5.69], [5.037, 6.199, 5.681], [1.261, 5.37, 5.685], [5.036, 9.766, 5.686], [3.779, 5.37, 5.69], [5.033, 2.635, 5.686], [3.776, 8.936, 5.691], [2.516, 9.763, 5.688], [2.521, 6.201, 5.69], [5.035, 0.101, 6.781], [2.519, 3.656, 6.788], [-0.0, 7.22, 6.785], [2.516, 0.096, 6.788], [5.031, 3.653, 6.791], [2.519, 7.223, 6.785], [1.261, 4.344, 6.786], [3.779, 7.912, 6.794], [1.262, 7.912, 6.794], [3.776, 4.353, 6.799], [3.778, 0.792, 6.801], [1.26, 0.796, 6.809], [3.042, 2.213, 9.09], [0.586, 9.429, 9.108], [0.517, 5.687, 9.11], [3.041, 7.577, 12.722], [0.453, 4.826, 15.529], [0.459, 10.552, 15.263]]}, "structure_relaxed_in_r2scan": {"lattice_angstrom": [[5.035, 0.0, 0.0], [0.0, 10.682, 0.0], [2.3, 2.841, 32.711]], "species": ["K", "K", "K", "K", "K", "C", "C", "C", "C", "C", "C", "C", "C", "C", "C", "C", "C", "C", "C", "C", "C", "C", "C", "C", "C", "C", "C", "C", "C", "C", "C", "C", "C", "C", "C", "C", "C", "C", "C", "C", "C", "C", "C", "C", "C", "C", "C", "C", "C", "C", "C", "C", "C", "C", "C", "C", "C", "C", "C", "C", "C", "C", "C", "C", "C", "C", "C", "C", "C", "C", "C", "C", "C", "C", "C", "C", "C", "C", "C", "C", "C", "C", "C", "C", "C", "C", "C", "C", "C", "C", "C", "C", "C", "C", "C", "C", "C", "C", "C", "C", "C", "C", "C", "C", "C", "C", "C", "C", "C", "C", "C", "C", "C", "C", "C", "C", "C", "C", "C", "C", "C", "C", "C", "C", "C", "C", "C", "C", "C", "C", "C", "C", "C", "C", "C", "C", "C", "C", "C", "C", "C", "C", "C", "C", "C", "C", "C", "C", "C", "C", "C", "C", "C", "C", "C", "C", "C", "C", "C", "C", "C", "K", "K", "K", "K", "K", "K"], "cartesian_positions_angstrom": [[0.687, 10.029, -14.273], [0.603, 4.986, -14.449], [0.65, 2.222, -10.367], [3.076, 5.694, -10.372], [3.244, 9.443, -10.357], [-0.002, 0.097, -8.05], [2.516, 7.223, -8.04], [2.517, 3.651, -8.051], [2.517, 0.11, -8.028], [5.035, 7.218, -8.039], [-0.001, 3.665, -8.029], [3.778, 7.908, -8.034], [1.258, 7.914, -8.036], [3.778, 0.802, -8.046], [1.26, 4.353, -8.049], [1.259, 0.786, -8.025], [3.778, 4.343, -8.028], [1.257, 8.933, -6.953], [5.038, 6.198, -6.951], [3.778, 1.812, -6.949], [-0.001, 9.766, -6.95], [2.515, 6.201, -6.949], [1.26, 5.365, -6.951], [2.518, 9.763, -6.949], [3.779, 8.932, -6.949], [1.259, 1.812, -6.945], [3.775, 5.37, -6.948], [2.518, 2.644, -6.947], [0.002, 2.643, -6.943], [2.518, 7.125, -5.666], [0.002, 7.124, -5.666], [3.778, 0.89, -5.664], [0.0, 0.004, -5.666], [0.001, 3.566, -5.662], [2.518, 0.005, -5.664], [1.259, 8.01, -5.665], [2.518, 3.564, -5.664], [1.26, 4.449, -5.664], [1.259, 0.889, -5.662], [3.778, 8.009, -5.665], [3.777, 4.449, -5.662], [5.036, 6.231, -4.409], [3.777, 1.782, -4.407], [2.518, 6.231, -4.409], [2.518, 9.792, -4.409], [5.036, 9.792, -4.41], [-0.0, 2.67, -4.408], [1.259, 8.904, -4.408], [2.519, 2.67, -4.408], [3.778, 8.903, -4.408], [1.26, 1.782, -4.406], [3.777, 5.343, -4.407], [1.259, 5.343, -4.408], [0.0, 7.121, -3.147], [3.777, 4.451, -3.147], [0.0, 0.0, -3.147], [3.777, 8.011, -3.147], [0.0, 3.561, -3.147], [3.777, 0.89, -3.147], [2.518, 7.121, -3.147], [1.259, 4.451, -3.147], [2.518, 0.0, -3.147], [1.259, 8.011, -3.147], [2.518, 3.561, -3.147], [1.259, 0.89, -3.147], [1.259, 8.902, -1.888], [0.0, 6.231, -1.888], [1.259, 1.78, -1.888], [0.0, 9.792, -1.888], [1.259, 5.341, -1.888], [0.0, 2.67, -1.888], [3.777, 8.902, -1.888], [2.518, 6.231, -1.888], [3.777, 1.78, -1.888], [2.518, 9.792, -1.888], [3.777, 5.341, -1.888], [2.518, 2.67, -1.888], [2.518, 0.0, -0.629], [1.259, 8.011, -0.629], [2.518, 3.561, -0.629], [1.259, 0.89, -0.629], [2.518, 7.121, -0.629], [1.259, 4.451, -0.629], [0.0, 0.0, -0.629], [3.777, 8.011, -0.629], [0.0, 3.561, -0.629], [3.777, 0.89, -0.629], [0.0, 7.121, -0.629], [3.777, 4.451, -0.629], [3.777, 1.78, 0.629], [2.518, 9.792, 0.629], [3.777, 5.341, 0.629], [2.518, 2.67, 0.629], [3.777, 8.902, 0.629], [2.518, 6.231, 0.629], [1.259, 1.78, 0.629], [0.0, 9.792, 0.629], [1.259, 5.341, 0.629], [0.0, 2.67, 0.629], [1.259, 8.902, 0.629], [0.0, 6.231, 0.629], [0.0, 3.561, 1.888], [3.777, 0.89, 1.888], [0.0, 7.121, 1.888], [3.777, 4.451, 1.888], [0.0, 0.0, 1.888], [3.777, 8.011, 1.888], [2.518, 3.561, 1.888], [1.259, 0.89, 1.888], [2.518, 7.121, 1.888], [1.259, 4.451, 1.888], [2.518, 0.0, 1.888], [1.259, 8.011, 1.888], [1.259, 5.341, 3.147], [0.0, 2.67, 3.147], [1.259, 8.902, 3.147], [0.0, 6.231, 3.147], [1.259, 1.78, 3.147], [0.0, 9.792, 3.147], [3.777, 5.341, 3.147], [2.518, 2.67, 3.147], [3.777, 8.902, 3.147], [2.518, 6.231, 3.147], [3.777, 1.78, 3.147], [2.518, 9.792, 3.147], [2.518, 3.564, 4.403], [5.036, 0.004, 4.404], [5.035, 7.124, 4.405], [2.517, 0.004, 4.403], [5.035, 3.562, 4.404], [3.776, 0.888, 4.405], [3.777, 8.01, 4.406], [3.778, 4.449, 4.406], [1.259, 4.448, 4.405], [1.259, 8.008, 4.406], [2.518, 7.124, 4.404], [1.259, 0.889, 4.407], [2.517, 2.642, 5.686], [3.775, 1.811, 5.687], [1.261, 8.935, 5.688], [1.258, 1.81, 5.69], [5.035, 6.201, 5.69], [1.259, 5.369, 5.688], [5.036, 9.766, 5.689], [3.78, 5.366, 5.69], [5.034, 2.643, 5.691], [3.774, 8.936, 5.691], [2.517, 9.77, 5.69], [2.522, 6.198, 5.692], [5.035, 0.115, 6.762], [2.517, 3.669, 6.766], [-0.001, 7.229, 6.77], [2.516, 0.099, 6.786], [5.033, 3.649, 6.793], [2.52, 7.22, 6.772], [1.258, 4.344, 6.777], [3.778, 7.918, 6.782], [1.263, 7.911, 6.779], [3.779, 4.356, 6.797], [3.777, 0.789, 6.782], [1.261, 0.805, 6.803], [3.026, 2.204, 9.085], [0.608, 9.425, 9.099], [0.473, 5.685, 9.101], [3.023, 7.567, 12.724], [0.446, 4.802, 15.42], [0.469, 10.568, 15.104]]}}], "run_times": ["structure search with the learned potential PET-MAD, 4 runs (104 to 167 atoms): 709 to 1,599 s each on 16 vCPUs (AMD EPYC).", "r²SCAN relaxation in our DFT code, 4 runs (104 to 167 atoms): 89 to 266 s each on 16 vCPUs (AMD EPYC, Intel Xeon).", "r²SCAN single point in our DFT code (158 atoms): 113 s on 16 vCPUs (AMD EPYC).", "r²SCAN single point in our DFT code, 3 runs (104 to 167 atoms): 49 to 211 s each on 16 vCPUs (AMD EPYC)."]}